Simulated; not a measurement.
{"formula": "Sr1.1Ba1.9V2O8", "space_group": "R-3m", "property": "random alloy", "of": {"alloy": "(Sr1-xBax)3V2O8", "x": 0.633}, "method": {"name": "r²SCAN on a special quasirandom cell of 130 atoms, at 0 K and without the entropy of mixing; the gap is HSE06's without spin–orbit coupling, self-consistent on one k-point, plus what a dense mesh adds in the end members, and with degenerate band edges averaged", "program": "The DFT code, and icet 4.0 for the arrangement", "known_error": "In our tests on 35 oxides of early transition metals to which it gave over 4 eV, HSE06's gap was always wider than the measured one, mostly an edge of absorption, by 1.0 eV on average; in 15 alloys, mostly of tetrahedral semiconductors, its bowing was 0.2 eV off on average."}, "notes": ["A point with no name holds a band edge of an end member, and in the alloy may lie on a valley's slope.", "The distances are means over each shared site's 6 or 10 nearest atoms.", "Sr is spread evenly over 2 kinds of site, though real atoms may prefer one.", "The formation energy is relative to bcc Ba, fcc Sr (ferromagnetic in r²SCAN, unlike the real metal; the moments lower that metal by about 8 meV per Sr atom), bcc V and O₂ molecules.", "Coordinates of k are in the reciprocal axes of the conventional cell."], "structure": {"cell": {"a": 5.736, "c": 20.878}, "sites": [[{"Sr": 0.367, "Ba": 0.633}, "3a", 0, 0, 0], [{"Sr": 0.367, "Ba": 0.633}, "6c", 0, 0, 0.2041], ["V", "6c", 0, 0, 0.4065], ["O", "6c", 0, 0, 0.3257], ["O", "18h", 0.1622, 0.8378, 0.566]], "relaxed_in": "r²SCAN", "starting_structure": "one between the relaxed Sr3V2O8 and Ba3V2O8, both begun in the structure of Sr3V2O8, which is a measured one from the Crystallography Open Database"}, "values": {"band_gap_eV": 5.34, "band_gap_with_spin_orbit_eV": 5.33, "gap_type": "indirect", "valence_top_at": "zone-boundary point k = (0, 0, 1.5)", "conduction_bottom_at": "zone-boundary point k = (0.5, 0, 0.5)", "least_direct_gap_eV": 5.57, "gaps_to_the_conduction_edge_at_other_points_eV": {"near k = (0.38, 0, 1.13)": 5.43, "Γ": 5.62}, "bowing_at_this_x_eV": 0.07, "end_members_gaps_in_this_structure_eV": {"Sr3V2O8": 5.29, "Ba3V2O8": 5.38}, "mixing_energy_meV_per_atom": 8.7, "interaction_parameter_eV_per_shared_site": 0.163, "formation_energy_eV_per_atom": -3.129, "density_g_per_cm3": 4.92, "volume_Å3_per_atom": 15.25, "volume_above_vegards_law_percent": 0.4, "mean_nearest_neighbour_distances_Å": {"Sr–O": 2.76, "Ba–O": 2.84}}, "ground_state": {"method": "r²SCAN", "program": "dft", "energy_above_hull_meV_per_atom": 9}, "notes_on_the_results": {"notes": ["The structure is the supercell's average, in Sr3V2O8's symmetry, and the atoms lie up to 0.41 Å from its sites. A learned potential took the relaxation's first steps, and DFT finished it."]}, "run_times": {"this_property": ["r²SCAN single point, 3 runs (13 atoms): from 5 s (245 k-points) to 9 s (80 k-points) on 4 vCPUs, summing to 23 s.", "r²SCAN relaxation (13 atoms, 4×4×4 k-mesh, 7 steps): 12 s on 4 vCPUs (AMD EPYC).", "r²SCAN single point with band energies, 4 runs (13 atoms): from 5 s (4×4×4 k-mesh, bands at 11 k-points) to 6 s (4×4×4 k-mesh, bands at 44 k-points) on 4 vCPUs, summing to 22 s.", "The learned potential PET-OMat, first guess at the structure, which DFT may not use (13 atoms): 11 s on 4 vCPUs (AMD EPYC).", "r²SCAN single point, 3 runs (13 atoms): from 8 s (196 k-points) to 13 s (80 k-points) on 4 vCPUs (AMD EPYC), summing to 30 s.", "r²SCAN relaxation (13 atoms, 50 k-points, 6 steps): 10 s on 4 vCPUs (AMD EPYC).", "r²SCAN relaxation (130 atoms, 2×2×2 k-mesh, 7 steps): 4.1 min on 16 vCPUs (Intel Xeon).", "r²SCAN single point with band energies, 4 runs (13 atoms): from 7 s (10 k-points, bands at 4 k-points) to 11 s (4×4×4 k-mesh, bands at 38 k-points) on 4 vCPUs (AMD EPYC), summing to 39 s.", "r²SCAN single point with band energies (130 atoms, 1 k-point, bands at 8 k-points): 49 s on 16 vCPUs (AMD EPYC).", "The learned potential PET-MAD, relaxations of the shaken end members, with the choice of their supercell (130 atoms): 3.1 min on 4 vCPUs (AMD EPYC).", "HSE06 single point with band energies, 2 runs (13 atoms, bands at 4 k-points): 14 s (36 k-points) and 27 s (10 k-points) on 16 vCPUs (AMD EPYC).", "HSE06 single point with band energies, 2 runs (13 atoms, bands at 4 k-points): 12 s (25 k-points) and 27 s (10 k-points) on 16 vCPUs (AMD EPYC).", "icet and the learned potential PET-MAD, search for a special quasirandom structure, and its relaxation to start DFT from (130 atoms): 3.8 min on 4 vCPUs (AMD EPYC).", "r²SCAN+SOC single point with band energies (13 atoms, 10 k-points, bands at 4 k-points): 10 s on 4 vCPUs (Intel Xeon).", "r²SCAN+SOC single point with band energies (13 atoms, 10 k-points, bands at 4 k-points): 15 s on 4 vCPUs (AMD EPYC).", "HSE06 single point with unfolded bands (130 atoms, 1 k-point, bands at 4 k-points): 77 min on 16 vCPUs (AMD EPYC).", "Together these used 23 vCPU-hours.", "Its runs, timed or not, include those on its pure end members."]}}